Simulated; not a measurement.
{"material": "amorphous SiO₂/largely crystalline HfO₂ with an oxide layer of 75% Al and 25% Ga", "family": "dipole layers between amorphous silica and largely crystalline hafnia", "design": {"dopant": "Ga", "codopant": "Al", "share": 75}, "added_cations_1e14_per_cm2": {"Al": 5.44, "Ga": 1.81}, "method": "Learned potentials made this structure. NEP89 quenched the two films, and PET-MAD relaxed them, and then, with every mass set to 25 u, melted the middle of the stack at 5000 K, held it at 3200 K for 4.5 ps, cooled it to 1400 K in 9 ps and then to 100 K, and relaxed it. r²SCAN at 500 eV (PAW, Γ point, dipole correction) then relaxed it for up to 12 steps, towards 0.12 eV/Å. Atoms tagged 0 stayed where the potentials put them, and those tagged 2 moved as one body. The undoped stacks' and crystalline oxides' values were calculated beforehand in the DFT code, with the same PAW files. A threshold shift is the vacuum step of a blank, which is the same stack with a layer of HfO₂, less this stack's.", "check_against_measurements": "This method missed its check: for six elements, differences between mean shifts were 0.32 V off, where 0.25 was allowed and predicting no change gives 0.44. That supports a large change's direction, and not its size. The other quantities are unchecked. Measured with Al alone, in other stacks: +40 mV for each 10¹⁴/cm² (Suarez-Segovia et al., IEEE Electron Device Letters), and +0.12 V for 0.56 nm of its oxide (Zheng et al., IEEE Transactions on Electron Devices, 2022). No measured shift was compared for Ga.", "limits": "There is no silicon channel, gate metal or fixed charge, and the layer was put at the interface by hand. The potentials have no explicit long-range electrostatics. PET-MAD's energies favour large dipoles more than r²SCAN's do, so it probably exaggerates differences between layers. The slab's free faces can set its gap. The melt's height is fixed by an assumed volume for each oxide, which the added thickness mostly repeats.", "note": "This is one small glass. Its step scatters from glass to glass by 0.6 to 1.2 V, depending on the layer, so only the mean of many is a prediction. A state's shares are as the DFT code divides it among the atoms, and another division would give other shares.", "zero_of_the_shifts": "The blank only adds HfO₂ to HfO₂, which should shift nothing, yet its vacuum step lies 0.26 ± 0.05 V from that of the stack with no layer, for an unknown cause. So the zero of these shifts is unsure by about that much, and those from the blank were mostly more negative than the measured ones.", "threshold_shift_of_all_cells_V": {"mean": 0.193, "standard_error": 0.076, "cells": 128, "mean_from_the_stack_with_no_layer": 0.458}, "r2SCAN": {"vacuum_step_hafnia_less_silica_eV": -0.766, "slab_gap_eV": 3.936, "highest_filled_state_shares": {"O": 0.96, "Si": 0.0, "Hf": 0.04, "Ga": 0.0, "Al": 0.0}, "lowest_empty_state_shares": {"O": 0.52, "Si": 0.04, "Hf": 0.31, "Ga": 0.1, "Al": 0.03}, "threshold_shift_V": -0.185, "largest_force_left_eV_per_angstrom": 0.069, "dopants": {"Al": {"effective_coordination_number": 3.91, "oxygen_bond_angstrom": 1.779, "share_of_its_oxygens_on_Si": 0.45, "share_of_its_oxygens_on_Hf": 0.55}, "Ga": {"effective_coordination_number": 4.01, "oxygen_bond_angstrom": 1.876, "share_of_its_oxygens_on_Si": 0.62, "share_of_its_oxygens_on_Hf": 0.62}}, "Si_O_Si_bridges": 40, "oxygens_on_one_Si": 16, "O_O_bonds": 0}, "structure_from_the_learned_potentials": {"cell_angstrom": [10.5, 10.5, 28.0], "elements": "O O O O Si O O Si O O O Si O O Si O O Si O O O O O O O O O O Si O Si O Si O O Si O Si O O O O Si O Si O O Si O O Si Si Si O O Si O O O O O Si Si O Si Si O Si Si Si O O O O O O O O O O Hf Hf Hf Hf Hf O Hf O O Hf Hf O O O O O O O O Hf O O O Hf Hf O Hf O O Hf Hf O Hf O O Hf O O O O O O Hf O O Hf Hf Hf O O Hf Hf Hf O Hf O O O O O O O O O Ga Al O O Al Al Al O Ga O Al O O Al O O O O O O", "tags": "01000010101100001000110010110110011101110110101010101000111111100011011021212121222121112212122222112212122111122221211112211211211122221111122111111111111111111111", "positions_angstrom": [[1.927, 1.31, 7.403], [5.196, 8.721, 15.803], [3.949, 4.829, 5.631], [0.362, 1.265, 5.282], [1.901, 1.433, 5.77], [4.692, 8.739, 5.147], [6.224, 6.633, 11.403], [2.369, 4.428, 5.761], [3.325, 0.885, 10.506], [0.579, 6.617, 7.205], [8.067, 7.218, 16.624], [7.576, 5.996, 10.757], [9.398, 4.539, 6.982], [5.057, 4.369, 7.832], [8.849, 8.543, 5.827], [2.846, 0.21, 5.255], [4.031, 6.369, 17.491], [0.757, 1.27, 8.519], [10.086, 7.746, 5.106], [2.122, 8.178, 5.626], [8.565, 9.599, 9.63], [1.102, 6.896, 11.765], [7.41, 8.107, 5.194], [7.438, 3.297, 8.208], [1.747, 4.008, 11.266], [5.612, 6.641, 6.441], [5.013, 8.312, 9.748], [4.783, 8.315, 12.614], [5.364, 5.053, 6.401], [9.649, 3.353, 11.389], [2.123, 4.028, 12.836], [6.166, 9.104, 7.265], [8.04, 3.655, 6.73], [9.294, 5.905, 14.612], [0.082, 4.947, 9.339], [8.992, 8.154, 8.973], [9.86, 1.13, 7.714], [1.932, 0.157, 10.744], [5.258, 2.656, 9.788], [0.77, 2.521, 9.462], [2.357, 2.89, 5.208], [6.587, 10.042, 14.308], [5.719, 8.129, 11.237], [6.804, 4.389, 5.92], [0.381, 3.736, 10.425], [1.598, 4.3, 7.217], [2.017, 9.013, 11.123], [5.981, 8.136, 5.958], [5.301, 0.186, 9.027], [1.528, 5.65, 5.007], [4.924, 1.145, 10.279], [9.491, 1.085, 6.127], [6.112, 3.776, 9.003], [8.904, 10.156, 5.675], [3.611, 9.394, 7.453], [0.962, 7.053, 5.688], [3.426, 4.912, 13.185], [0.037, 7.887, 9.448], [8.035, 6.979, 9.523], [1.041, 10.468, 9.411], [6.876, 4.678, 10.124], [8.5, 9.702, 11.248], [8.64, 8.62, 17.154], [8.875, 8.168, 7.401], [4.966, 9.235, 8.344], [0.256, 5.11, 7.72], [9.499, 9.453, 16.019], [7.855, 6.179, 15.387], [3.306, 9.262, 5.854], [0.581, 8.167, 10.918], [5.601, 0.829, 11.694], [8.444, 2.309, 5.907], [2.468, 6.625, 22.931], [2.176, 0.286, 19.331], [2.464, 1.376, 22.934], [10.459, 5.669, 17.091], [5.966, 9.065, 22.99], [9.636, 0.196, 19.266], [4.213, 1.415, 20.98], [2.279, 4.703, 15.902], [9.467, 5.254, 21.46], [4.216, 2.668, 22.564], [0.717, 7.917, 22.562], [0.3, 4.559, 15.428], [7.715, 7.918, 22.561], [9.789, 8.214, 18.285], [0.784, 1.955, 18.956], [9.452, 5.495, 19.402], [7.715, 1.418, 20.979], [0.716, 2.667, 22.562], [0.875, 9.553, 18.255], [2.467, 9.065, 22.993], [0.385, 0.361, 14.482], [0.718, 4.139, 21.174], [0.712, 1.416, 20.978], [2.466, 3.816, 22.991], [9.465, 6.622, 22.932], [7.713, 6.667, 20.977], [8.414, 0.595, 12.066], [3.387, 4.491, 17.677], [5.964, 6.624, 22.932], [9.466, 3.813, 22.985], [2.161, 5.184, 19.182], [2.468, 0.004, 21.465], [0.674, 6.476, 18.839], [5.966, 1.375, 22.934], [5.966, 5.254, 21.461], [7.236, 3.251, 18.327], [2.512, 2.639, 18.323], [8.936, 4.276, 17.98], [4.176, 1.141, 18.584], [7.716, 9.39, 21.174], [5.966, 0.004, 21.464], [9.467, 9.062, 22.985], [5.967, 3.816, 22.989], [7.872, 1.27, 18.826], [4.214, 6.665, 20.975], [1.65, 8.98, 16.385], [5.379, 1.207, 16.585], [0.626, 0.836, 17.253], [4.832, 4.359, 15.784], [4.216, 4.138, 21.174], [4.216, 7.916, 22.562], [2.011, 7.958, 18.613], [7.996, 1.557, 16.662], [7.716, 2.668, 22.562], [3.521, 8.161, 16.884], [9.787, 1.424, 15.841], [4.216, 9.388, 21.175], [4.852, 3.183, 18.102], [2.603, 8.032, 13.167], [6.178, 3.091, 16.569], [9.468, 0.003, 21.462], [0.72, 9.39, 21.175], [2.466, 5.253, 21.462], [7.716, 4.14, 21.173], [6.016, 0.637, 19.318], [7.408, 9.648, 17.461], [7.309, 2.288, 13.637], [10.338, 3.169, 16.864], [4.035, 9.824, 17.827], [9.466, 1.371, 22.934], [0.715, 6.664, 20.977], [9.462, 2.756, 19.205], [10.181, 6.366, 12.968], [0.501, 9.192, 15.082], [1.077, 0.855, 11.871], [0.868, 4.929, 13.497], [1.725, 0.916, 13.468], [6.168, 10.172, 16.19], [5.83, 8.34, 14.188], [3.422, 7.112, 14.788], [8.9, 2.575, 12.812], [7.05, 9.022, 11.627], [6.788, 0.752, 12.957], [2.188, 2.6, 13.61], [8.775, 5.957, 11.83], [3.675, 5.319, 14.864], [9.869, 2.878, 14.415], [9.823, 8.853, 11.747], [6.768, 6.853, 14.409], [0.689, 7.841, 13.998], [7.674, 4.726, 16.193], [2.631, 9.872, 13.702]]}, "structure_after_r2SCAN": {"cell_angstrom": [10.5, 10.5, 28.0], "elements": "O O O O Si O O Si O O O Si O O Si O O Si O O O O O O O O O O Si O Si O Si O O Si O Si O O O O Si O Si O O Si O O Si Si Si O O Si O O O O O Si Si O Si Si O Si Si Si O O O O O O O O O O Hf Hf Hf Hf Hf O Hf O O Hf Hf O O O O O O O O Hf O O O Hf Hf O Hf O O Hf Hf O Hf O O Hf O O O O O O Hf O O Hf Hf Hf O O Hf Hf Hf O Hf O O O O O O O O O Ga Al O O Al Al Al O Ga O Al O O Al O O O O O O", "tags": "01000010101100001000110010110110011101110110101010101000111111100011011021212121222121112212122222112212122111122221211112211211211122221111122111111111111111111111", "positions_angstrom": [[1.927, 1.31, 7.403], [4.746, 8.951, 15.755], [3.949, 4.829, 5.631], [0.362, 1.265, 5.282], [1.901, 1.433, 5.77], [4.692, 8.739, 5.147], [5.994, 6.634, 11.376], [2.369, 4.428, 5.761], [3.223, 0.885, 10.354], [0.579, 6.617, 7.205], [7.625, 7.46, 16.541], [7.374, 6.051, 10.738], [9.398, 4.539, 6.982], [5.057, 4.369, 7.832], [8.849, 8.543, 5.827], [2.846, 0.21, 5.255], [3.553, 6.627, 17.522], [0.757, 1.27, 8.519], [10.086, 7.746, 5.106], [2.122, 8.178, 5.626], [8.343, 9.621, 9.594], [0.883, 7.012, 11.815], [7.41, 8.107, 5.194], [7.438, 3.297, 8.208], [1.536, 4.069, 11.324], [5.612, 6.641, 6.441], [4.884, 8.325, 9.734], [4.506, 8.391, 12.577], [5.364, 5.053, 6.401], [9.457, 3.353, 11.266], [1.804, 4.175, 12.906], [6.166, 9.104, 7.265], [8.04, 3.655, 6.73], [8.903, 6.104, 14.577], [0.03, 4.969, 9.321], [8.824, 8.181, 8.973], [9.86, 1.13, 7.714], [1.837, 0.218, 10.746], [5.221, 2.642, 9.743], [0.742, 2.544, 9.444], [2.357, 2.89, 5.208], [6.249, 10.199, 14.286], [5.507, 8.144, 11.257], [6.804, 4.389, 5.92], [0.256, 3.741, 10.395], [1.598, 4.3, 7.217], [1.835, 9.092, 11.168], [5.981, 8.136, 5.958], [5.315, 0.182, 9.023], [1.528, 5.65, 5.007], [4.828, 1.151, 10.224], [9.491, 1.085, 6.127], [6.091, 3.761, 8.986], [8.904, 10.156, 5.675], [3.611, 9.394, 7.453], [0.962, 7.053, 5.688], [3.063, 5.117, 13.242], [-0.141, 7.914, 9.472], [7.829, 7.019, 9.488], [0.943, 10.47, 9.421], [6.778, 4.681, 10.127], [8.264, 9.752, 11.212], [8.157, 8.883, 17.059], [8.875, 8.168, 7.401], [4.966, 9.235, 8.344], [0.256, 5.11, 7.72], [9.015, 9.696, 15.901], [7.452, 6.388, 15.325], [3.306, 9.262, 5.854], [0.391, 8.259, 10.924], [5.384, 0.849, 11.687], [8.444, 2.309, 5.907], [1.876, 6.956, 22.85], [1.622, 0.59, 19.268], [1.872, 1.707, 22.852], [9.974, 5.889, 17.055], [5.374, 9.396, 22.908], [9.1, 0.516, 19.165], [3.621, 1.746, 20.898], [1.838, 4.936, 15.928], [8.875, 5.585, 21.378], [3.624, 3.0, 22.482], [0.125, 8.248, 22.48], [-0.125, 4.757, 15.429], [7.123, 8.249, 22.48], [9.289, 8.511, 18.206], [0.194, 2.237, 18.853], [8.866, 5.814, 19.314], [7.123, 1.749, 20.897], [0.124, 2.998, 22.481], [0.393, 9.825, 18.189], [1.875, 9.397, 22.912], [-0.018, 0.563, 14.389], [0.126, 4.47, 21.092], [0.12, 1.748, 20.896], [1.874, 4.148, 22.91], [8.873, 6.953, 22.85], [7.121, 6.999, 20.895], [8.165, 0.655, 12.0], [2.891, 4.756, 17.715], [5.372, 6.955, 22.85], [8.874, 4.144, 22.903], [1.61, 5.487, 19.145], [1.876, 0.335, 21.383], [0.122, 6.763, 18.781], [5.374, 1.706, 22.852], [5.374, 5.585, 21.379], [6.69, 3.522, 18.276], [1.947, 2.948, 18.332], [8.407, 4.544, 17.919], [3.604, 1.423, 18.565], [7.124, 9.722, 21.092], [5.374, 0.335, 21.382], [8.875, 9.393, 22.903], [5.375, 4.147, 22.907], [7.321, 1.561, 18.769], [3.622, 6.996, 20.893], [1.172, 9.195, 16.338], [4.909, 1.449, 16.436], [0.145, 1.074, 17.142], [4.407, 4.626, 15.796], [3.624, 4.47, 21.093], [3.624, 8.247, 22.48], [1.492, 8.225, 18.575], [7.528, 1.839, 16.619], [7.124, 3.0, 22.481], [3.051, 8.412, 16.871], [9.296, 1.627, 15.751], [3.624, 9.72, 21.093], [4.309, 3.366, 18.042], [2.267, 8.179, 13.201], [5.684, 3.308, 16.527], [8.876, 0.335, 21.38], [0.128, 9.721, 21.094], [1.874, 5.585, 21.38], [7.124, 4.471, 21.091], [5.454, 0.906, 19.234], [6.927, 9.898, 17.38], [7.11, 2.372, 13.573], [9.83, 3.378, 16.843], [3.489, 10.12, 17.752], [8.874, 1.703, 22.853], [0.123, 6.996, 20.896], [8.9, 3.065, 19.176], [9.891, 6.537, 12.974], [0.054, 9.405, 15.016], [1.021, 1.009, 11.832], [0.511, 5.066, 13.503], [1.429, 1.075, 13.503], [5.7, 10.414, 16.117], [5.46, 8.531, 14.182], [3.003, 7.312, 14.848], [8.672, 2.706, 12.726], [6.856, 9.017, 11.638], [6.573, 0.842, 12.928], [1.868, 2.762, 13.705], [8.567, 6.027, 11.806], [3.247, 5.547, 14.912], [9.541, 3.084, 14.361], [9.623, 8.966, 11.712], [6.367, 7.038, 14.339], [0.311, 8.02, 13.983], [7.221, 4.948, 16.115], [2.302, 10.014, 13.753]]}, "run_times": ["melt and quench of 2 cells with the learned potential PET-MAD, 64 runs (164 atoms): 2,020 to 6,448 s each on 4 vCPUs (AMD EPYC, Intel Xeon).", "r²SCAN relaxation, 128 runs (164 atoms): 102 to 666 s each on 16 vCPUs (AMD EPYC, Intel Xeon).", "HSE06 single point, 4 runs (164 atoms): 408 to 1,128 s each on 16 vCPUs (AMD EPYC, Intel Xeon)."]}